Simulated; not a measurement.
{"formula": "CaMgAgGa2", "space_group": "I-4m2", "property": "optical response and colour of a metal", "method": {"name": "r²SCAN", "program": "dft", "known_error": "In our tests on 21 metals, its reflectance near 633 nm missed the measured one by 4 percentage points in the median, but by 19 to 28 in copper, TiN and AuAl₂, and in an earlier test by 38 in VN."}, "notes": ["The spectrum is that of independent particles, without local fields or spin–orbit coupling. The free electrons' damping isn't calculated, but taken as 0.1 eV. The transitions between bands are smeared by 0.1 eV, and their lifetimes, which would smooth peaks and dips, are left out.", "A reflectance is a flat surface's at normal incidence, and the colour is that of its mirror reflection in daylight. They and ε are means over polarisations. The film is free-standing and has that mean ε, and the sunlight is AM1.5G. The sphere is far smaller than the wavelength, and a value for a range is a mean over photon energy. The dip is the lowest clear local minimum from 390 to 750 nm, and its place is only rough.", "r²SCAN puts the filled d bands of Ag too high, so any transitions from them begin too low, in a true metal by some tenths of an eV.", "The lowest plasmon is taken as the first energy at which ε₁ rises through zero with an ε₂ under 2, or under 5 if that zero is sharp. The strongest peak of energy loss can lie far higher. Over 8 eV ε₁ often grazes zero, so the plasmon can be many eV wide, and another zero could have counted. Its energy hasn't been tested against measurement."], "structure": {"cell": {"a": 4.195, "c": 11.923}, "sites": [["Ca", "2a", 0, 0, 0], ["Mg", "2c", 0, 0.5, 0.25], ["Ag", "2d", 0, 0.5, 0.75], ["Ga", "4e", 0, 0, 0.396]], "relaxed_in": "r²SCAN", "starting_structure": "a calculated one from the Alexandria database"}, "values": {"unscreened_plasma_energy_of_free_electrons_eV": 6.06, "least_unscreened_plasma_energy_over_polarisations_eV": 5.5, "polarisation_of_plasmon_and_onset": "across c", "lowest_plasmon_eV": 12.18, "interband_onset_eV": null, "reflectance_percent": {"450 nm": 57, "550 nm": 59, "633 nm": 55, "650 nm": 55}, "permittivity_at_633_nm": {"ε1": -3.9, "ε2": 14}, "dip_in_reflectance": {"wavelength_nm": 640, "reflectance_percent": 55}, "interband_ε2": {"0.5 eV": 47, "0.75 eV": 28, "1 eV": 18, "1.25 eV": 11, "1.5 eV": 10, "2 eV": 14, "3 eV": 6.8, "5 eV": 5.2}, "plasmonic_quality_−ε1/ε2_at_633_nm": 0.27, "colour_CIELAB": {"L*": 80, "a*": -2, "b*": 2, "C*": 3}, "sunlight_absorbed_by_an_opaque_piece_percent": 33, "daylight_through_a_10_nm_film_percent": 31, "width_of_hyperbolic_range_eV": 0.0, "absorption_of_a_small_sphere_in_water_um2_per_um3": {"400 to 700 nm": 26, "700 to 1350 nm": 6.4}, "mean_interband_ε2_from_800_to_2500_nm": 21}, "ground_state": {"method": "r²SCAN", "program": "dft", "energy_above_hull_meV_per_atom": 100, "magnetic_order": "none"}, "notes_on_the_results": {"notes": ["The free electrons' plasma energy is 6.06 eV (6.3 across c and 5.5 along c). The plasmon is given for light polarised across c, where the crystal conducts best. That polarisation's ε₁ first rises through zero at 3.34 eV, but with an ε₂ of 6.3 that is too damped to count as a plasmon. The lowest zero that is sharp, or has little loss, is the plasmon at 12.18 eV.", "Up to 8 eV, the mean ε₂ of the transitions between bands has local peaks of 15 at 2.1 eV and 10 at 3.6 eV. For light polarised across c, the ε₂ of the transitions between bands is already over 1 at 0.3 eV, the lowest energy that is looked at, so no onset is given. A clear window, in which it stays under 1 just above the plasmon, is looked for only where the plasmon lies under 5 eV.", "At 633 nm, depending on the polarisation, it reflects 53% across c and 58% along c, a contrast of 4 points by the unrounded values.", "Between 0.5 and 5 eV, a small sphere of it in water absorbs with its most prominent peak at 3.04 eV, where its cross-section for each volume is 47 μm² per μm³ and ε is −2.2 + 6.2i for the polarisation that absorbs most. By 5 eV that cross-section has risen further, to 104. The sphere's plasmon needs ε₁ near −3.5 and a small ε₂.", "From 3.34 eV to 3.60 eV, ε₁ is negative for one polarisation and positive for another. But to count as hyperbolic it has to be larger in size than ε₂ in both, and no such range is 0.05 eV wide. Within that stretch it comes nearest at 3.49 eV, where ε is 0.94 + 7.7i across c and −1.6 + 13i along c."]}, "run_times": {"this_property": ["r²SCAN single point with independent-particle optics (5 atoms, 576 k-points, 70 bands, k·p interpolation between the k-points): 67 s on 4 vCPUs (Intel Xeon)."]}}